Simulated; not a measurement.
{"material": "amorphous Si₇₇La₂₃ oxide", "nominal_atomic_percent": {"La": 7.97, "O": 65.34, "Si": 26.69}, "how_its_cells_were_made": "The learned potential PET-MAD-S 1.6 cooled 6 melts of about 100 atoms (starting temperature 3900 to 4200 K) at 86 to 92 K/ps, with its pressure corrected to DFT's, to 45% of their starting temperature, and then to 300 K in a few ps. VASP, in r²SCAN+rVV10 without spin, then relaxed each glass's atoms and volume at 0 K. Springs kept the hot anions from pairing. So fast a quench leaves more disorder than a real glass has, and the composition may really crystallise or unmix.", "cell": "Number 1 of 6. One cell's values scatter about the glass's.", "atoms_in_the_cell": {"La": 8, "O": 66, "Si": 27}, "structure": {"method": "A learned potential's quench, last relaxed in r²SCAN+rVV10 by our DFT code.", "cubic_cell_side_angstrom": 11.311, "positions_angstrom": {"La": [[8.27, 5.22, 4.81], [2.25, 5.04, 8.35], [11.09, 2.8, 5.84], [3.2, 10.09, 0.64], [5.58, 1.67, 1.58], [10.01, 5.9, 8.05], [7.73, 4.64, 11.02], [10.19, 10.51, 0.32]], "O": [[1.97, 9.08, 2.86], [9.26, 3.9, 9.36], [1.68, 7.64, 0.35], [4.09, 4.63, 4.24], [3.65, 3.41, 6.55], [2.99, 10.71, 4.64], [0.82, 6.7, 9.29], [3.65, 1.97, 4.37], [10.72, 9.37, 2.13], [9.56, 3.36, 3.69], [7.8, 9.76, 6.36], [3.45, 6.72, 7.44], [9.2, 10.57, 8.66], [1.3, 1.07, 3.43], [1.66, 3.66, 4.92], [7.85, 2.5, 1.61], [1.08, 7.36, 6.68], [5.18, 5.46, 1.87], [10.3, 1.38, 2.06], [0.2, 3.09, 10.32], [7.07, 8.78, 3.38], [5.74, 8.47, 5.75], [7.85, 6.95, 6.38], [2.77, 9.36, 7.31], [7.62, 8.66, 10.74], [8.76, 3.54, 6.5], [5.94, 6.55, 4.06], [4.92, 4.19, 8.59], [7.91, 1.12, 5.71], [0.45, 10.43, 8.04], [3.87, 3.25, 1.61], [10.21, 8.57, 7.03], [3.26, 2.76, 9.82], [7.91, 10.32, 1.39], [6.26, 6.34, 10.4], [6.26, 0.08, 3.14], [4.51, 8.82, 3.36], [1.03, 2.86, 1.49], [2.57, 0.29, 8.8], [1.0, 0.2, 0.87], [9.47, 1.38, 10.18], [9.91, 3.81, 1.07], [5.45, 9.81, 0.53], [6.27, 3.01, 6.6], [10.3, 6.34, 5.54], [7.32, 11.23, 10.36], [2.65, 5.71, 1.9], [0.43, 6.96, 2.56], [3.56, 0.35, 2.27], [0.35, 4.42, 7.45], [4.76, 1.55, 8.19], [10.69, 1.94, 7.97], [3.76, 4.99, 10.91], [10.85, 8.74, 10.43], [0.03, 8.66, 4.59], [2.92, 8.03, 5.12], [6.75, 8.23, 8.34], [8.59, 6.57, 9.64], [5.85, 3.23, 10.85], [10.04, 11.04, 6.17], [6.64, 4.13, 3.63], [8.68, 10.67, 3.94], [7.73, 1.56, 8.24], [2.02, 9.2, 9.78], [0.57, 5.29, 0.43], [4.28, 0.57, 10.78]], "Si": [[8.37, 0.53, 9.28], [5.42, 5.12, 3.45], [3.22, 3.45, 4.93], [4.54, 3.78, 10.14], [3.09, 9.2, 4.06], [3.82, 4.79, 1.26], [0.91, 8.0, 10.23], [0.12, 3.75, 0.49], [1.97, 10.16, 8.44], [2.9, 0.72, 3.67], [3.74, 1.22, 9.44], [6.94, 9.96, 0.06], [2.64, 7.84, 6.69], [10.28, 10.14, 7.51], [8.53, 10.94, 5.52], [4.92, 2.99, 7.46], [11.04, 7.72, 5.85], [5.78, 8.17, 4.15], [7.21, 7.44, 9.72], [10.27, 2.62, 9.34], [7.4, 10.34, 2.98], [7.06, 8.3, 6.73], [0.65, 1.34, 1.95], [7.74, 2.32, 6.78], [0.39, 8.54, 3.01], [1.32, 6.39, 1.35], [9.3, 2.72, 2.24]]}}, "density": {"method": "The volume that VASP's r²SCAN+rVV10 gave after the learned potential's quench.", "known_error": "It was 4% from the measured density (root mean square) in 45 oxide glasses and dense films.", "g_per_cm3": 3.36}, "thermal_conductivity": {"method": "Calculated by the harmonic theory of Allen and Feldman, in r²SCAN+rVV10 without spin, by our plane-wave PAW DFT code. That relaxed the cell's atoms again at its volume, to 0.003 eV/Å, and found its force constants by perturbation theory, at 500 eV and Γ. They were interpolated to 4×4×4 wavevectors, with the long-ranged forces of the Born charges. A mode's diffusivity sums its couplings to the others by the heat flux, and we gave that sum's delta function a Gaussian's standard deviation of 1.4 meV, which is four spacings of the lower half of the modes. The modes have Bose–Einstein statistics, and the structure is frozen at every temperature. Anharmonicity, the long free paths of sound waves, any electrons' heat and a film's interfaces are left out.", "known_error": "It usually reads low, and it failed its check on films. For about 55 bulk oxide glasses at room temperature, it gave a median 0.8 of the measured value, and 0.65 to 1.1 for eight in ten. About a quarter of those were measured as diffusivities, which we multiplied by our own heat capacities. For 19 oxide and nitride films the median was 0.8 too, but that range was 0.5 to 1.6, and it predicted the changes between one laboratory's films no better than assuming none. In–Zn and In–Ga–Zn oxides read 0.45 to 0.75, and no oxide of Hf or Zr could be checked. Other temperatures are nearly unchecked, and the cold values can be much lower still, as Si₃N₄'s was at 100 K.", "at_300_k_w_per_m_k": 0.718, "along_x_y_and_z_at_300_k_w_per_m_k": [0.668, 0.743, 0.744], "by_temperature_w_per_m_k": {"100 K": 0.376, "150 K": 0.505, "200 K": 0.598, "250 K": 0.666, "300 K": 0.718, "400 K": 0.791, "500 K": 0.837, "600 K": 0.867}}, "dielectric_response": {"method": "Perturbation theory in r²SCAN+rVV10 by our DFT code, on a shifted 2×2×2 mesh, with the ions' part from the harmonic modes at Γ. One soft mode can dominate that part in a cell.", "known_error": "These weren't themselves checked against measurements. In 356 oxide cells both constants were a median 2% above those of a method in VASP, whose static constant erred by about 25% against measured oxides. That one was 1.6 to 1.8 times too high for five of nine films with much La or Zr, and only 0.4 to 0.6 of the four highest measured constants, those of Nb₂O₅, SrTa₂O₆, LaLuO₃ and a bismuth borate.", "electronic_dielectric_constant": 2.66, "static_dielectric_constant": 7.92, "mean_born_charges_e": {"La": 3.86, "O": -1.8, "Si": 3.27}}, "run_times": ["r²SCAN+rVV10 relaxation, perturbation theory with a field and Allen–Feldman sums in our DFT code (101 atoms): 465 s on 16 vCPUs (AMD EPYC)."]}